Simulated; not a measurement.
{"formula": "C28H34CdN6O10", "space_group": "P-1", "property": "orbital make-up of the electronic states", "method": {"name": "r²SCAN+rVV10, with Löwdin's projections of the states", "program": "our DFT code", "known_error": "In our tests on 61 crystals, our DFT code and VASP agreed within 0.05 eV on a centre and 1 point on a share nine times in ten, but another choice of orbitals often changes a share by 10 to 60% of itself, and typically moves a centre by 0.1 eV, or by 0.3 for an early metal's d and 0.7 for a metal's p."}, "notes": ["Our DFT code projects the states on free atoms' orbitals, made orthogonal by Löwdin's method, and our own script averages over energy, so counts and shares are approximate.", "A shell's centre is the mean energy of the middle 80% of its filled states, over all its element's atoms, and its marks are the means around their 10% and 90% points. Its count includes its share of the bonds, so a formally empty shell has one too.", "In our tests against measurement (in arXiv:1505.05245 and arXiv:2007.11150), r²SCAN put the d states of Zn and Cd 1.6 to 3.2 eV too high.", "Energies are from the valence-band top, and states are counted down to −12 eV, or −17 for Cd 4d. A shell may have gaps between its marks, so its centre is a mean and needn't be a level. Weight in a distant band can pull a mark far out, and the centre too.", "The shares of the highest filled and the lowest empty state are means over any states that are degenerate with them. Those within 0.3 eV can differ, since a flatter band nearby can outweigh that state.", "The rest of the states lies in shells that aren't named, such as most elements' outer s, or in no orbital, as between the atoms. Most metals' empty p shells aren't projected on, so their neighbours' counts and shares take in part of that weight.", "The remaining notes are on the crystal's structure and ground state.", "The gap in r²SCAN+rVV10 is typically 20 to 30% too narrow, by our tests."], "caution": "Some of these results are doubtful; see the notes after them.", "values": {"filled_shells": {"N 2p": {"electrons_per_atom": 3.7, "centre_eV": -4.33, "lower_mark_eV": -10.0, "upper_mark_eV": -0.3}, "H 1s": {"electrons_per_atom": 0.6, "centre_eV": -5.51, "lower_mark_eV": -9.4, "upper_mark_eV": -2.3}, "Cd 4d": {"electrons_per_atom": 10.0, "centre_eV": -5.81, "lower_mark_eV": -6.9, "upper_mark_eV": -4.0}, "C 2p": {"electrons_per_atom": 2.7, "centre_eV": -4.68, "lower_mark_eV": -9.4, "upper_mark_eV": -0.9}, "O 2p": {"electrons_per_atom": 4.9, "centre_eV": -3.02, "lower_mark_eV": -7.1, "upper_mark_eV": -0.4}}, "shares_within_0.3_eV_of_the_valence_band_top_percent": {"O 2p": 42, "C 2p": 26, "N 2p": 25, "Cd 4d": 2, "H 1s": 1, "the rest": 3}, "shares_within_0.3_eV_of_the_conduction_band_bottom_percent": {"C 2p": 73, "N 2p": 12, "O 2p": 11, "the rest": 4}, "shares_of_the_highest_filled_state_percent": {"O 2p": 40, "C 2p": 25, "N 2p": 24, "Cd 4d": 4, "H 1s": 2, "the rest": 5}, "shares_of_the_lowest_empty_state_percent": {"C 2p": 74, "O 2p": 11, "N 2p": 11, "the rest": 4}}, "structure": {"cell": {"a": 5.626, "b": 9.519, "c": 13.87, "alpha": 75.02, "beta": 89.6, "gamma": 84.14}, "sites": [["N", "2i", 0.109, 0.8123, 0.139], ["N", "2i", 0.2655, 0.4383, 0.3729], ["N", "2i", 0.3643, 0.9763, 0.3919], ["H", "2i", 0.0165, 0.7648, 0.7266], ["H", "2i", 0.0713, 0.0776, 0.683], ["H", "2i", 0.0779, 0.3073, 0.5445], ["H", "2i", 0.1257, 0.4908, 0.7332], ["H", "2i", 0.13, 0.1261, 0.3617], ["H", "2i", 0.1438, 0.3632, 0.3752], ["H", "2i", 0.2111, 0.2696, 0.874], ["H", "2i", 0.2084, 0.4587, 0.1232], ["H", "2i", 0.197, 0.8381, 0.5068], ["H", "2i", 0.2268, 0.8605, 0.8835], ["H", "2i", 0.2849, 0.4813, 0.94], ["H", "2i", 0.4357, 0.8772, 0.1667], ["H", "2i", 0.4362, 0.9019, 0.7179], ["H", "2i", 0.4685, 0.8926, 0.9298], ["H", "2i", 0.4562, 0.3261, 0.1536], ["H", "2i", 0.4611, 0.647, 0.0263], ["H", "2i", 0.4503, 0.3376, 0.692], ["Cd", "1a", 0, 0, 0], ["C", "2i", 0.0037, 0.5879, 0.2458], ["C", "2i", 0.0445, 0.289, 0.8317], ["C", "2i", 0.154, 0.2548, 0.0955], ["C", "2i", 0.223, 0.5653, 0.2978], ["C", "2i", 0.2292, 0.1005, 0.6389], ["C", "2i", 0.233, 0.2267, 0.5621], ["C", "2i", 0.3158, 0.7928, 0.1904], ["C", "2i", 0.3136, 0.3733, 0.0973], ["C", "2i", 0.3598, 0.8536, 0.4647], ["C", "2i", 0.3805, 0.6729, 0.2697], ["C", "2i", 0.426, 0.4384, 0.9972], ["C", "2i", 0.4339, 0.0023, 0.6588], ["C", "2i", 0.4435, 0.2509, 0.5096], ["C", "2i", 0.469, 0.3873, 0.4303], ["O", "2i", 0.0131, 0.2143, 0.3451], ["O", "2i", 0.044, 0.7439, 0.8619], ["O", "2i", 0.2311, 0.1589, 0.0504], ["O", "2i", 0.3087, 0.9369, 0.9031], ["O", "2i", 0.3452, 0.5542, 0.58]], "relaxed_in": "r²SCAN+rVV10", "starting_structure": "a measured one from the Crystallography Open Database"}, "ground_state": {"method": "r²SCAN+rVV10", "program": "our DFT code", "energy_above_hull_meV_per_atom": 151, "magnetic_order": "none"}, "notes_on_the_results": {"notes": ["What a shell has below the lowest energy that is counted, as in the 2s bands of N, O and F, is left out, so its count can be short. That limit may run through a band here, so the marks and centres of N 2p may depend on it."]}, "run_times": {"this_property": ["Our DFT code, r²SCAN+rVV10 single point with density of states (79 atoms, 45 k-points, 300-point k-mesh for the density of states): 4.0 min on 16 vCPUs (AMD EPYC)."]}}